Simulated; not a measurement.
{"formula": "PbSe", "space_group": "Fm-3m", "property": "band gap's change with temperature", "method": {"name": "the non-adiabatic theory of Allen, Heine and Cardona, with r²SCAN's electrons and harmonic phonons from displaced atoms in a supercell, and a learned potential's thermal expansion", "program": "VASP 6.6.1, with our DFT code for the Born charges, the electronic permittivity and the expansion's effect on the gap; UPET 0.3.1 for the learned potentials; phonopy 4.13.0 to test the phonons; and our own scripts for the force constants, the longest polar waves, Fröhlich's estimate and the expansion", "known_error": "In our tests on tetrahedral group IV, III–V and II–VI semiconductors, 12 slopes near 300 K were typically 12% off measurement, mostly too gentle, and 15 zero-point shifts 40% off (most against the values in Miglio et al., arXiv:2011.12765), mostly too large in size, but other crystals may err far more: in LiH the method missed nearly all of the gap's measured fall from 0 to 300 K."}, "notes": ["Each shift, and each change of the cell, is from the static crystal, whose atoms are at rest. A band edge's shift is positive upward in energy. The edges' wave vectors are the ground state's, and a real or warm crystal may order its valleys otherwise. Excitons, spin–orbit coupling and the phonons' anharmonicity are left out.", "The thermal expansion is by the quasi-harmonic approximation to first order, in the learned potential PET-OMAD, on a structure that the potential relaxed and DFT didn't. Its strains are put on the cell that is given, and DFT gives their effect on the gap.", "Such potentials' expansions are typically 10 to 20% off measurement, and sometimes far more.", "The phonons were calculated in one supercell, of 128 atoms and with one wave vector for its electrons, and interpolated to a mesh of 28×28×28, with a correction for longer polar waves.", "With Pb, spin–orbit coupling can change an edge and its shift.", "The vibrations are calculated without rVV10, in the cell that was relaxed with it.", "The real gap of some compounds of divalent Pb widens with warming. If this is such a crystal, even the slope's sign may be wrong. After our tests, and with our DFT code, this method gave PbTe +0.03 meV/K in all and −0.08 at a fixed lattice, against a measured +0.3 to +0.5 (quoted in arXiv:1809.02643).", "Fröhlich's binding, αħω, is what the field of the polar phonons alone would give a carrier at its band edge, and is only for comparison. Its mass is the square of the mean of √m over directions and over the edge's bands, a polar phonon's energy from the edge.", "The gap at 300 K is the ground state's gap without spin–orbit coupling plus the shift, so it has that gap's error.", "The remaining notes are on the crystal's structure and ground state.", "Without spin–orbit coupling, the gap in r²SCAN+rVV10 of a compound of Pb, Bi or Po can be far wider than the real one, as it is in PbTe and Bi₂Te₃.", "With spin–orbit coupling a gap in r²SCAN+rVV10 is usually too narrow, so it needn't be nearer the real one than the gap without."], "caution": "Some of these results are doubtful; see the notes after them.", "structure": {"cell": {"a": 6.14}, "sites": [["Pb", "4a", 0, 0, 0], ["Se", "4b", 0.5, 0.5, 0.5]], "relaxed_in": "r²SCAN+rVV10", "starting_structure": "a calculated one from the Materials Project"}, "values": {"slope_at_300_K_meV_per_K": 0.23, "zero_point_shift_meV": -7, "shift_at_300_K_meV": 59, "change_from_0_to_300_K_meV": 66, "band_gap_at_300_K_in_r²SCAN+rVV10_eV": 0.62, "by_vibrations_at_a_fixed_lattice": {"slope_at_300_K_meV_per_K": 0.02, "zero_point_shift_meV": -20, "shift_at_300_K_meV": -12}, "by_thermal_expansion": {"slope_at_300_K_meV_per_K": 0.21, "zero_point_shift_meV": 13, "shift_at_300_K_meV": 71}, "valence_edge_at_a_fixed_lattice": {"at": "L", "slope_at_300_K_meV_per_K": -0.06, "zero_point_shift_meV": 8, "shift_at_300_K_meV": -9}, "conduction_edge_at_a_fixed_lattice": {"at": "L", "slope_at_300_K_meV_per_K": -0.04, "zero_point_shift_meV": -12, "shift_at_300_K_meV": -21}, "frohlich_coupling": {"hole": 0.51, "electron": 0.54}, "frohlich_binding_meV": {"hole": 9, "electron": 10}, "frohlich_mass_m_e": {"hole": 0.13, "electron": 0.15}, "mean_electronic_permittivity": 17.6, "mean_static_permittivity": 172.0, "mean_polar_phonon_meV": 18, "mean_phonon_meV": 10, "rms_displacement_along_one_axis_pm": {"Se": {"0 K": 4.6, "300 K": 10.5}, "Pb": {"0 K": 4.0, "300 K": 12.2}}, "volume_change_in_a_learned_potential_percent": {"0 K": 0.39, "300 K": 2.16}}, "measured": ["The measured band gap is 0.145 eV, at 4.2 K, by magneto-optical Landau-level spectroscopy, on a film, taken here to be of the form with space group Fm-3m (Krizman et al., arXiv:1810.10490, 2018).", "The measured slope of the gap with temperature is 0.45 meV/K, from a linear fit shared with its tin alloys, from 77 to 300 K, by optical transmission, on a single-crystal film (Strauss, Physical Review, 1967).", "A measured gap includes the effects of vibrations and of spin–orbit coupling, which usually narrow it, and an optical one is lower again by the exciton's binding. Where the gap is indirect, a value that isn't said to be direct or indirect may be the lowest direct gap.", "Measured: band gap 0.27 eV (halite).", "Measured: band gap 0.28 eV (300 K, direct).", "Measured: band gap 0.27 eV (cubic, 300 K).", "Measured: electronic permittivity 25.2 (rock-salt).", "Measured: electronic permittivity 22.9 (298 K).", "Measured: electronic permittivity 22.9 (low temperature).", "Measured: static permittivity 206 (NaCl type, 300 K).", "Measured: static permittivity 280 (Lyddane-Sachs-Teller relation with measured phonon frequencies).", "Measured: static permittivity 210 (298 K)."], "ground_state": {"method": "r²SCAN+rVV10", "program": "our DFT code", "energy_above_hull_meV_per_atom": 0, "band_gap_eV": 0.56, "band_gap_with_spin_orbit_eV": 0.0, "magnetic_order": "none"}, "notes_on_the_results": {"notes": ["A check by a second learned potential gave no usable result.", "Halving that mesh moves the shifts at 0 and 300 K by 14 and 6 meV, and the slope by 0.03 meV/K.", "In a first supercell, of 54 atoms, a phonon branch came out imaginary or nearly so between the calculated wave vectors, so the run was repeated in one of 128 atoms, whose result this is.", "In the first supercell the gap's shifts at a fixed lattice, at 0 and 300 K, were −19 and −8 meV, with a slope of +0.034 meV/K, and may be far off.", "In VASP's runs for the vibrations, the gap between the wave vectors of the ground state's edges is 0.61 eV before any shift.", "The remaining notes are on the crystal's structure and ground state.", "The crystal's relaxation began in space group Pnma with 8 atoms in the primitive cell, and ended within 0.03 Å of the higher symmetry of space group Fm-3m.", "An estimate puts this formula's other structure higher. It rests on a stored DFT result in our DFT code's r²SCAN+rVV10."]}, "run_times": {"this_property": ["Our DFT code, r²SCAN single point (2 atoms, 9×9×9 k-mesh): 5 s on 4 vCPUs (AMD EPYC).", "Our DFT code, r²SCAN DFPT permittivity and Born charges with their ground state (2 atoms, 9×9×9 k-mesh, further k-points of its own for the field's response): 14 s on 4 vCPUs (AMD EPYC).", "The learned potential PET-OMAD, relaxation, and quasi-harmonic phonons in supercells (2-atom unit cell): 33 s on 4 vCPUs (AMD EPYC).", "Our DFT code, r²SCAN+rVV10 single point, 4 runs (2 atoms, 9×9×9 k-mesh): 4 s each on 4 vCPUs (AMD EPYC), summing to 16 s.", "Our DFT code, r²SCAN+rVV10 single point with band energies, 4 runs (2 atoms, 7×7×7 k-mesh, bands at 33 k-points): 4 to 5 s each on 4 vCPUs (AMD EPYC), summing to 19 s.", "The learned potential PET-MAD, relaxation, and quasi-harmonic phonons in supercells (2-atom unit cell): 36 s on 4 vCPUs (AMD EPYC)."]}}